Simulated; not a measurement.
{"formula": "Y3SbO7", "space_group": "Cmcm", "property": "large polarons", "method": {"name": "r²SCAN, by Fröhlich's model and Feynman's solution of it, from the band masses, the Born charges and the vibrations at Γ", "program": "dft", "known_error": "In our tests on six simple semiconductors and halides, the electrons' coupling lay within 20% of the value that follows from measurements in five (listed by Devreese, arXiv:cond-mat/0004497) and was half of it in CuCl (whose measured phonon we took from memory), and holes, edges of d or f bands and compounds of Pb, Bi or Po weren't tested."}, "notes": ["Spin–orbit coupling is left out. Where an edge is made of the levels of Sb, other than s levels, it can change that carrier's mass severalfold, and the other values change with the mass.", "Masses are in electron masses, at the polar phonons' energy from each band edge, and α is the Fröhlich coupling. The model leaves out short-range forces, which can trap a carrier whatever its α.", "Here k is in the reciprocal vectors of the cell that is given.", "The remaining notes are on the crystal's structure and ground state.", "The gap in r²SCAN is typically 20 to 30% too narrow, by our tests."], "caution": "The crystal's structure or ground state is in some doubt; see the notes after the results.", "values": {"electron_frohlich_coupling": 2.62, "electron_polaron_binding_meV": 153, "electron_polaron_mass_m_e": 1.0, "hole_frohlich_coupling": 4.38, "hole_polaron_binding_meV": 269, "hole_polaron_mass_m_e": 5.7, "mean_longitudinal_polar_phonon_meV": 56}, "structure": {"cell": {"a": 7.421, "b": 10.495, "c": 7.462}, "sites": [["Y", "4a", 0, 0, 0], ["Y", "8g", 0.2343, 0.2657, 0.25], ["Sb", "4b", 0, 0.5, 0], ["O", "4c", 0, 0.1377, 0.25], ["O", "4c", 0, 0.4321, 0.25], ["O", "4c", 0, 0.8704, 0.25], ["O", "16h", 0.196, 0.3755, 0.53]], "relaxed_in": "r²SCAN", "starting_structure": "a calculated one from the Materials Project"}, "ground_state": {"method": "r²SCAN", "program": "dft", "energy_above_hull_meV_per_atom": 0, "magnetic_order": "none"}, "notes_on_the_results": {"notes": ["ε∞ is 3.92 and ε₀ is 24.5, and 1/ε∞ − 1/ε₀, as a mean over directions, is 0.210. The longitudinal polar modes that screen most lie between 20 and 93 meV. One mean stands for them only roughly.", "Electrons, at Γ: the conductivity mass is 0.60, and α uses ⟨√m⟩² = 0.58. Summed over the polar modes, α is 2.62, and with a mean phonon of 56 meV the length √(ħ/2mω) is 10.8 Å. The polaron is bound by 153 meV, and its mass is 1.0.", "Holes, at the zone-boundary point k = (0, 1, 0): the conductivity mass is 1.6, and α uses ⟨√m⟩² = 1.7. Summed over the polar modes, α is 4.38, and with a mean phonon of 58 meV the length √(ħ/2mω) is 6.2 Å. The polaron is bound by 269 meV, and its mass is 5.7. With the band's anisotropy, the coupling adds to the polaron's mass, to first order, as α = 5.38 would in a round band. By direction and band, the masses run from about 0.77 to 3.0 or more, so one mass stands for them only roughly.", "Each band within 0.12 eV of an edge is calculated out to 0.4 Å⁻¹ from it, and interpolated smoothly between the calculated directions. The conductivity mass is from the carriers' mean squared speed in those bands, by Boltzmann's weights. Their kT is set to two fifths of the phonons' energy, so that a parabolic band's current would be carried at that energy.", "For the coupling and the range of masses, a band is taken as a parabola in each direction, which understates α and the polaron's mass where it flattens further out. Where it doesn't reach the phonons' energy, the parabola is fitted where it comes nearest to that, and is rough. In the coupling, a split-off band counts by its Boltzmann factor at 300 K, or is left out if it's over 0.04 eV away and flat in some direction. A polaron's mass is the conductivity mass times the factor that Feynman's whole solution gives for the ellipsoid that best fits its band.", "The remaining notes are on the crystal's structure and ground state.", "Learned potentials relaxed some other structures of this formula and put them higher, and DFT didn't calculate them, so one may still be lower."]}, "run_times": {"this_property": ["r²SCAN DFPT Γ-point phonons, permittivity and Born charges with their ground state (22 atoms, 36 k-points, 144-point k-mesh for the field's response in a reduced basis): 5.1 min on 16 vCPUs (AMD EPYC).", "r²SCAN single point with band energies, 2 runs (22 atoms, 36 k-points, bands at 56 k-points): 6 to 9 s each on 16 vCPUs (AMD EPYC).", "Together these used 85 vCPU-minutes."]}}